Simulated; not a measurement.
{"title": "A matched pair for the selective deposition of Mo: MoOCl₄, with no inhibitor, on nitrided Si and on SiO₂", "precursor": "MoOCl₄ [tetrachlorooxomolybdenum]", "co-reactant": "H₂ [hydrogen]", "series": ["Selective deposition: MoOCl₄ [tetrachlorooxomolybdenum], with no inhibitor, on two surfaces. The first is each member in turn, and the second is amorphous SiO₂ with 4.1 OH per nm²", "Selective deposition: each precursor, with no inhibitor, on two surfaces. The first is Si(100)-(2×1), with one NH₂ and one H on each dimer, and every NH₂ on the same side of the row, and the second is amorphous SiO₂ with 4.1 OH per nm²"], "method": "Plane-wave PAW DFT, on periodic slabs. Learned potentials quenched any glass and proposed the poses and paths, and r²SCAN+rVV10 refined the lowest, so it gives the structures, bond lengths and charges. The other functionals' energies are single points on those structures, with hybrids only where the slab has a gap. A lower pose or path may exist, and only a few sorts of first reaction were searched.", "known_errors": "Such calculations failed our test of whether they predict a measured selectivity. A kinetic rule, which we fixed beforehand, turned their energies into a call of growth on one surface, on the other, or with no selectivity. It was right for 22 of 50 published cases (44%), where always saying “no selectivity” is right for 25. Of the 25 selective cases it got 6 and had 3 backwards, and it called 9 of the other 25 selective. Where all the functionals agreed it was right for 19 of 38. On 24 further cases it got 11, as does that same guess. This tests the slabs, the energies and that rule together, and says nothing of any one energy's accuracy. The simpler comparisons of rates that are given here weren't tested themselves, and neither they nor the methods' agreement should be read as a forecast of whether or where a film grows. Each surface is one small, ideal patch, which is taken to stay as it is. A rate is that of the most reactive site that was found, however scarce, so a face with few such sites can seem as reactive as one with many. Steps, grain boundaries, dirt, later reactions, the precursor's decomposition in the gas and the growth of nuclei are left out, so a ratio of first steps' rates isn't a film's selectivity. This method's transition states missed our check against measurements: r²SCAN+rVV10 put 18 of 19, mostly of small molecules on silicon and metals, lower against the gas than experiments do, and was off by 0.38 eV on average (76% of their mean size, or 3.7 decades in a rate at 250 °C), and rev-vdW-DF2 by 0.30 eV (59%). A second check judged r²SCAN+rVV10's mean errors by pass marks that we fixed beforehand. Its measurements are mostly of small molecules, and its desorptions mostly of weakly bound ones, near 200 K. The 55 free-energy barriers to desorption from metals were 22% off, mostly too high, which passes, but is no better than guessing one value for all (rev-vdW-DF2 was 30% off, mostly too low, and misses). Without Au and Ag r²SCAN+rVV10's error is 32%, which would miss. The 31 on bare oxides and graphite were 18% off, which passes (rev-vdW-DF2 was 29% off, and misses). The 20 prefactors of desorption were 1.5 decades off, mostly too high, which only just passes, but is no better than guessing one value for all. The 16 free-energy barriers to a first reaction on metals were 26% off, mostly too low, which misses (rev-vdW-DF2 was 26% off, mostly too low, and misses). The 14 free-energy barriers to a layer's decomposition on metals were 51% off, mostly too high, which misses, and is no better than guessing one value for all (rev-vdW-DF2 was 50% off, and misses). The worst was four times too high, in a perfect layer that left its fragments no free site, and 3 more layers gave no value. The 10 chances that a precursor reacts at a collision were 4.2 decades off, too high in 8, which misses, and is no better than guessing one value for all (rev-vdW-DF2 was 4.0 decades off, too high in 8, and misses). About half of those references are our estimates from the dose that saturates a face, whereas the calculation is for its best site. The 12 chances that H₂ or CH₄ reacts at a collision with a metal were 1.6 decades off, too high in 12, which passes (rev-vdW-DF2 was 1.0 decades off, too high in 10, and passes). The 43 full layers' densities were 27% off, which misses. On metals the outcome was right for 42 of 43 molecules that react on heating, and 18 of 27 that leave whole, which misses. Another 5 of its slowest cases hadn't ended. No rate was checked for a precursor of Mo, Ru or Hf, on a native oxide, or for any precursor on a layer. The SiO₂ slab isn't in its lowest form. The values here count from the slab as it was prepared, unless they say otherwise.", "definitions": "Energies are electronic ones, in eV, with no zero-point term. A binding energy, a top and a reaction energy count from the surface and the molecule apart, and are negative where they lie lower. A reaction's top is its highest saddle, or what stands in for one, and its products may lie higher still. Its barrier is that top above the whole molecule's bound state, as it's given. No barrier was searched between that state and the gas or a path's start, so the desorption barrier is taken as the binding's size. A reaction's values are those of the site where its path was followed, and its product may lie lower at another. A table of the fastest reaction's rates takes each method's own fastest at each temperature. A star marks what is bound to the surface, and ·H a molecule or ligand that has taken up a hydrogen.", "rates": {"about": "Rates are by transition-state theory, from each named method's energies on r²SCAN+rVV10's structures, with a value for each temperature. The spread is the range of the methods' logarithms. rev-vdW-DF2 and optB88-vdW are close kin, so their agreement shows little. Gases are ideal, with their translation, rigid rotation, symmetry number and spin. Calculated vibrations are r²SCAN+rVV10's harmonic ones, of the whole molecule and of the surface's light atoms that it engages. A small imaginary one counts as real, and any under 50 cm⁻¹ is raised to that. Estimated vibrations come from a rule of ours, which turns a gas's rigid motions into soft vibrations and is fitted to calculated ones, so their prefactors are only typical ones. On 919 calculated states, most of them outside that fit, it misses the free energy's thermal part by 12% on average (about 13-fold in a rate at 280 °C), and by far more with bulky ligands, so it's shifted to match a like calculated state where there is one. Where H₂ meets a precursor's fragment, the estimate for a top or an added product is instead the median of the like calculated ones, which misses those by 7% on average. Every site is taken to cover 0.2 nm², to match the calculated one, to ignore its neighbours and to trap each molecule that strikes it while it's empty. Desorption follows from that by detailed balance. “At once” marks a constant over kT/h, about 10¹³ s⁻¹, where this theory fails and no spread is given. A reaction's rate is how fast an unreacted site is converted for good, if that were its only reaction. A product can fall back until its by-product leaves, or until a further step uses it up, which is assumed to take a second. Only the time that a site spends unreacted is counted, so a rate can exceed that step's. The rate includes the wait for a molecule, so it can't exceed the collisions, and methods that all reach that limit may still differ on the barrier. Tunnelling, other conformers and a weakly bound molecule's free gliding are left out, so the spread isn't the whole error. These are single steps on an ideal face, and not rates of growth.", "celsius": [250, 400, 550], "pressures_Pa": {"precursor": 10, "co-reactant": 100}}, "surfaces": {"nitrided Si": {"is": "Si(100)-(2×1), with one NH₂ and one H on each dimer, and every NH₂ on the same side of the row", "slab's_band_edges_from_the_vacuum_eV": {"r²SCAN+rVV10": {"highest_filled": -4.52, "lowest_empty": -3.01}, "HSE06-D3(BJ)": {"highest_filled": -4.82, "lowest_empty": -2.86}}}, "SiO₂": {"is": "amorphous SiO₂ with 4.1 OH per nm²", "note": "This is one patch of 1.5 nm² of one glass, whose sites differ from each other and from other patches'. It has strained small rings, and hollows about 5 Å deep.", "slab's_band_edges_from_the_vacuum_eV": {"r²SCAN+rVV10": {"highest_filled": -8.15, "lowest_empty": -1.93}, "HSE06-D3(BJ)": {"highest_filled": -9.09, "lowest_empty": -1.75}}}}, "precursor_on_the_clean_surfaces": {"nitrided Si": {"cell": "1.18 nm², 88 atoms before the gas, 2×2 k-points and 540 eV", "doubts": ["Some of these results are doubtful; see the notes after them."], "whole_molecule": {"held_by": "1 bond between its Mo and the face's N and 2 hydrogen bonds between its Cl and the face's H", "shortest_distances_Å": {"its Mo to the face's N": 2.46, "its Cl to the face's H": 2.46}, "its_most_stretched_bond": "Mo–Cl, by 5%", "binding_energy_eV": {"r²SCAN+rVV10": -1.51, "rev-vdW-DF2": -1.32, "optB88-vdW": -1.51, "HSE06-D3(BJ)": -1.72, "spread": "0.40 eV (26%)"}, "vibrations": "calculated", "desorption": {"log10_prefactor_per_second_at_400_C": 16.9, "log10_rate_constant_per_second": {"r²SCAN+rVV10": [3.7, 6.7, 8.5], "rev-vdW-DF2": [5.5, 8.1, 9.7], "optB88-vdW": [3.7, 6.7, 8.5], "HSE06-D3(BJ)": [1.7, 5.1, 7.3], "spread": [3.8, 3.0, 2.4]}}}, "fastest_reaction_by_r²SCAN+rVV10_at_400_C": {"equation": "MoOCl₄ → MoCl₄* + O*", "doubts": ["Some of these results are doubtful; see the notes after them."], "sort": "a reaction in which the face's Si–Si bond parts", "lengths_at_its_top_Å": {"Si–Si, parting": 2.83, "O–Si, forming": 1.85}, "barrier_eV": {"r²SCAN+rVV10": 0.94, "rev-vdW-DF2": 0.96, "optB88-vdW": 0.94, "HSE06-D3(BJ)": 0.88, "spread": "0.08 eV (9%)"}, "top_eV": {"r²SCAN+rVV10": -0.57, "rev-vdW-DF2": -0.36, "optB88-vdW": -0.57, "HSE06-D3(BJ)": -0.84, "spread": "0.48 eV (84%)"}, "reaction_energy_eV": {"r²SCAN+rVV10": -3.13, "rev-vdW-DF2": -2.43, "optB88-vdW": -2.72, "HSE06-D3(BJ)": -3.67, "spread": "1.24 eV (40%)"}, "vibrations": "calculated and estimated", "log10_prefactor_per_second_at_400_C": 14.0, "notes_on_the_results": {"doubts": ["Its reaction energy is that of a lower form of the product, to which no way was calculated."]}}, "log10_rate_of_the_fastest_reaction_per_site_per_second": {"r²SCAN+rVV10": [4.1, 3.9, 3.6], "rev-vdW-DF2": [4.1, 3.4, 2.6], "optB88-vdW": [4.1, 3.9, 3.5], "HSE06-D3(BJ)": [4.1, 4.1, 4.0], "spread": [0.0, 0.7, 1.4]}, "other_reactions": [{"equation": "N–H* + MoOCl₄ → N–MoOCl₃* + HCl", "r²SCAN+rVV10": {"top_eV": -0.75, "reaction_energy_with_the_by_product_in_the_gas_eV": -0.36}, "notes_on_the_results": {"doubts": ["At its path's end the HCl has given its proton to another atom, so its desorption energy includes its forming again."]}}, {"equation": "Si–H* + MoOCl₄ → Si–Cl* + MoHOCl₃", "r²SCAN+rVV10": {"top_eV": -0.56, "reaction_energy_with_the_by_product_in_the_gas_eV": -0.33}}, {"equation": "Si–H* + MoOCl₄ → Si–(MoOCl₄·H)*", "doubts": ["Some of these results are doubtful; see the notes after them."], "r²SCAN+rVV10": {"top_eV": -0.47, "reaction_energy_eV": -1.09}, "notes_on_the_results": {"doubts": ["At 400 °C its product mostly falls back.", "Its reaction energy is that of a lower form of the product, to which no way was calculated."]}}, {"equation": "Si–H* + MoOCl₄ → Si–MoOCl₃* + HCl", "r²SCAN+rVV10": {"top_eV": -0.44, "reaction_energy_with_the_by_product_in_the_gas_eV": -0.62}}], "notes_on_the_results": {"doubts": ["In r²SCAN+rVV10 the bound molecule closes the slab's gap, so part of an electron has probably moved between them, and the binding may depend more than usual on the cell and the functional.", "D3's coefficients for Mo switch near these structures, by a step of about 0.09 eV for each such atom, so HSE06-D3(BJ)'s values are less sure."]}}, "SiO₂": {"cell": "1.45 nm², 101 atoms before the gas, 1×1 k-points and 540 eV", "whole_molecule": {"held_by": "1 bond between its Mo and the face's O and 1 hydrogen bond between its Cl and the face's H", "shortest_distances_Å": {"its Mo to the face's O": 2.42, "its Cl to the face's H": 2.36}, "its_most_stretched_bond": "Mo–Cl, by 4%", "bader_charge_of_the_bound_molecule_e": -0.02, "binding_energy_eV": {"r²SCAN+rVV10": -0.96, "rev-vdW-DF2": -0.78, "optB88-vdW": -0.95, "HSE06-D3(BJ)": -0.97, "ωB97M-V": -0.99, "spread": "0.21 eV (22%)"}, "vibrations": "calculated", "desorption": {"log10_prefactor_per_second_at_400_C": 17.2, "log10_rate_constant_per_second": {"r²SCAN+rVV10": [9.2, 11.0, 12.1], "rev-vdW-DF2": [10.9, 12.3, 13.2], "optB88-vdW": [9.3, 11.0, 12.1], "HSE06-D3(BJ)": [9.0, 10.9, 12.0], "ωB97M-V": [8.9, 10.7, 11.9], "spread": [2.0, 1.6, 1.3]}}}, "fastest_reaction_by_r²SCAN+rVV10_at_400_C": {"equation": "O–H* + MoOCl₄ → O–MoOCl₃* + HCl", "doubts": ["Some of these results are doubtful; see the notes after them."], "sort": "exchange of its Cl with the face's O–H", "lengths_at_its_top_Å": {"O–Mo, forming": 3.18}, "barrier_eV": {"r²SCAN+rVV10": 0.66, "rev-vdW-DF2": 0.58, "optB88-vdW": 0.61, "HSE06-D3(BJ)": 0.63, "ωB97M-V": 0.68, "spread": "0.10 eV (15%)"}, "top_eV": {"r²SCAN+rVV10": -0.3, "rev-vdW-DF2": -0.2, "optB88-vdW": -0.33, "HSE06-D3(BJ)": -0.34, "ωB97M-V": -0.31, "spread": "0.14 eV (47%)"}, "reaction_energy_with_the_by_product_in_the_gas_eV": {"r²SCAN+rVV10": 0.03, "rev-vdW-DF2": 0.08, "optB88-vdW": -0.03, "HSE06-D3(BJ)": -0.04, "ωB97M-V": -0.06, "spread": "0.14 eV"}, "the_same_with_the_product_settled_to_a_lower_form_which_the_rates_do_not_use_eV": {"r²SCAN+rVV10": -0.5, "rev-vdW-DF2": -0.35, "optB88-vdW": -0.5, "HSE06-D3(BJ)": -0.54, "ωB97M-V": -0.63, "spread": "0.28 eV (56%)"}, "desorption_barrier_of_the_by_product_eV": {"r²SCAN+rVV10": 0.5, "rev-vdW-DF2": 0.4, "optB88-vdW": 0.44, "HSE06-D3(BJ)": 0.42, "ωB97M-V": 0.36, "spread": "0.14 eV (28%)"}, "vibrations": "calculated", "log10_prefactor_per_second_at_400_C": 13.0, "notes_on_the_results": {"doubts": ["Its top is that of an earlier step, on the one way that DFT traced back from its path's start, and another way might be lower."]}}, "log10_rate_of_the_fastest_reaction_per_site_per_second": {"r²SCAN+rVV10": [1.4, 1.0, 0.8], "rev-vdW-DF2": [0.5, 0.3, 0.2], "optB88-vdW": [1.8, 1.3, 1.0], "HSE06-D3(BJ)": [1.9, 1.4, 1.1], "ωB97M-V": [1.6, 1.1, 0.9], "spread": [1.4, 1.1, 0.9]}, "other_reactions": [{"equation": "O–H* + MoOCl₄ → O–MoCl₄(OH)*", "doubts": ["Some of these results are doubtful; see the notes after them."], "r²SCAN+rVV10": {"top_eV": -0.11, "reaction_energy_eV": -0.13}, "notes_on_the_results": {"doubts": ["At 400 °C its product mostly falls back.", "Its product is only a shoulder just past the saddle, and no settled form of it was found."]}}]}}, "co_reactant_on_what_the_precursor_leaves_at_250_C": {"SiO₂": {"the_fragment": "It's the product of O–H* + MoOCl₄ → O–MoOCl₃* + HCl. The fragment is taken as given. By r²SCAN+rVV10 at 250 °C and 10 Pa it forms at 10^1.4 s⁻¹ for each site. That first reaction has doubts of its own. An atom that is called the face's may be the fragment's.", "cell": "1.45 nm², 105 atoms before the gas, 1×1 k-points and 540 eV", "whole_molecule": {"held_by": "no bond or hydrogen bond, going by distances", "shortest_distances_Å": {"its H to the face's Cl": 3.47}, "bader_charge_of_the_bound_molecule_e": 0.0, "binding_energy_eV": {"r²SCAN+rVV10": -0.02, "rev-vdW-DF2": -0.02, "optB88-vdW": -0.03, "HSE06-D3(BJ)": -0.04, "ωB97M-V": -0.03, "spread": "0.02 eV"}, "vibrations": "calculated", "desorption": {"log10_prefactor_per_second_at_400_C": 11.1, "log10_rate_constant_per_second": {"r²SCAN+rVV10": [12.0, 11.8, 11.6], "rev-vdW-DF2": [11.9, 11.8, 11.6], "optB88-vdW": [11.9, 11.7, 11.6], "HSE06-D3(BJ)": [11.8, 11.7, 11.5], "ωB97M-V": [11.9, 11.7, 11.6], "spread": [0.2, 0.1, 0.1]}}}, "fastest_reaction_by_r²SCAN+rVV10_at_400_C": {"equation": "MoOCl₃* + H₂ → MoHOCl₂* + HCl", "sort": "transfer of its hydrogen to the fragment's Cl", "lengths_at_its_top_Å": {"H–H, parting": 0.79, "H–Cl, forming": 2.05, "Mo–H, forming": 2.06}, "barrier_eV": {"r²SCAN+rVV10": 1.24, "rev-vdW-DF2": 1.26, "optB88-vdW": 1.28, "HSE06-D3(BJ)": 1.26, "ωB97M-V": 1.21, "spread": "0.07 eV (6%)"}, "top_eV": {"r²SCAN+rVV10": 1.21, "rev-vdW-DF2": 1.24, "optB88-vdW": 1.25, "HSE06-D3(BJ)": 1.22, "ωB97M-V": 1.18, "spread": "0.07 eV (6%)"}, "reaction_energy_with_the_by_product_in_the_gas_eV": {"r²SCAN+rVV10": 1.04, "rev-vdW-DF2": 1.02, "optB88-vdW": 1.09, "HSE06-D3(BJ)": 0.84, "ωB97M-V": 0.74, "spread": "0.35 eV (34%)"}, "desorption_barrier_of_the_by_product_eV": {"r²SCAN+rVV10": 0.39, "rev-vdW-DF2": 0.35, "optB88-vdW": 0.45, "HSE06-D3(BJ)": 0.42, "ωB97M-V": 0.39, "spread": "0.10 eV (26%)"}, "vibrations": "calculated", "log10_prefactor_per_second_at_400_C": 8.9}, "log10_rate_of_the_fastest_reaction_per_site_per_second": {"r²SCAN+rVV10": [-8.8, -6.0, -4.2], "rev-vdW-DF2": [-9.0, -6.2, -4.3], "optB88-vdW": [-9.1, -6.2, -4.4], "HSE06-D3(BJ)": [-8.8, -6.0, -4.2], "ωB97M-V": [-8.5, -5.8, -4.0], "spread": [0.6, 0.4, 0.4]}, "other_reactions": [{"equation": "MoOCl₃* + H₂ → MoHCl₃(OH)*", "r²SCAN+rVV10": {"top_eV": 2.19, "reaction_energy_eV": 1.09}, "notes_on_the_results": {"doubts": ["At 400 °C its product mostly falls back."]}}]}}, "comparison": {"about": "These are calculated steps on ideal slabs, and no forecast of whether or where a film grows, even where the methods agree. A rule that we built on such steps called 22 of 50 published cases of selective deposition rightly (44%), where always saying “no selectivity” gets 25. What follows comes from the same states as the rates above. The precursor's uptake is how often an empty site gains it for at least a second. Where the bound molecule stays that long, every collision is assumed to count, less any that a calculated saddle before that state turns back. Otherwise it's the collisions times the chance of its likeliest reaction that leaves its central atom there. It has a range where a product can fall back or carry that atom off, or where the whole molecule, if it ignored its neighbours, would fill most sites but leaves within a second, as the further step that uses that state up takes a second or no time. Where r²SCAN+rVV10 has a by-product leave within that second, its calculated exit is the further step, and gives no range.", "log10_of_the_precursor's_uptake_on_nitrided Si_over_that_on_SiO₂": {"r²SCAN+rVV10": [2.7, 2.9, 2.8], "rev-vdW-DF2": [3.6, 3.1, 2.3], "optB88-vdW": [2.3, 2.6, 2.5], "HSE06-D3(BJ)": [2.3, 2.7, 3.0], "spread": [1.3, 0.5, 0.7]}, "at_400_C": "By r²SCAN+rVV10, on nitrided Si the precursor is taken up by reacting (MoOCl₄ → MoCl₄* + O*), at about 10^4 s⁻¹. On nitrided Si the precursor also reacts and leaves again (Si–H* + MoOCl₄ → Si–Cl* + MoHOCl₃), at about 10^4 s⁻¹, which doesn't deposit its central atom but changes the face. On SiO₂ the precursor is taken up by reacting (O–H* + MoOCl₄ → O–MoOCl₃* + HCl), at about 10^1 s⁻¹. On SiO₂ that reaction may have an easier way than the one that is given, so the rate may be too low. Its calculated uptake is at least tenfold faster on nitrided Si by all 4 methods. It's over 1 s⁻¹ on both by all 4 methods."}, "run_times": {"about": "Measured hours of all the calculations that this pair draws on, most of which other records share. A card is a GPU.", "programs": ["dft", "dft", "PET-MAD-S 1.6.0", "simple-dftd3 1.7"], "r²SCAN+rVV10": {"core_hours": 835.04}, "rev-vdW-DF2": {"core_hours": 32.42}, "optB88-vdW": {"core_hours": 31.21}, "HSE06-D3(BJ)": {"core_hours": 115.62, "card_hours": 0.06}, "ωB97M-V": {"core_hours": 15.48, "card_hours": 0.13}, "searches, and other runs": {"core_hours": 200.94, "card_hours": 0.28}}}